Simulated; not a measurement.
{"formula": "CeMn2GaO6", "space_group": "R3", "property": "effective masses", "method": {"name": "r²SCAN+U without spin–orbit coupling or phonons, as the bare bands' conductivity masses, averaged over each edge's carriers at 300 K", "program": "The DFT code and BoltzTraP2 26.3.1", "known_error": "Our tests don't cover masses that fail their checks, or that are from a gap under 0.1 eV."}, "notes": ["Carrier masses, by BoltzTraP2 on the DFT code's bands in r²SCAN+U without spin–orbit coupling, whose gap is 0.09 eV. They are averaged over the carriers in all of a band edge's valleys at 300 K, with one relaxation time. Below, k is in the reciprocal axes of the conventional cell. The figures in these notes are only a guide, and aren't given as values.", "These masses can depend strongly on the U, and with the same U two codes differed by a quarter in one of our tests. Real carriers in such a crystal may hop as small polarons, which are left out.", "The remaining notes are on the crystal's structure and ground state.", "In our tests on oxides, the gap in r²SCAN with a U missed measured ones by 0.5 eV on average, and was about as often too wide as too narrow.", "r²SCAN+U can choose the wrong magnetic order, or give one to a crystal that really has none."], "caution": "Some of these results are doubtful; see the notes after them.", "structure": {"cell": {"a": 5.251, "c": 14.271}, "sites": [["Ce", "3a", 0, 0, 0], ["Mn", "3a", 0, 0, 0.2218], ["Mn", "3a", 0, 0, 0.7389], ["Ga", "3a", 0, 0, 0.5298], ["O", "9b", 0.0035, 0.3095, 0.1404], ["O", "9b", 0.0918, 0.748, 0.2945]], "relaxed_in": "r²SCAN+U (U = 1 eV on Ce and 1.7 eV on Mn)", "starting_structure": "a calculated one from the Alexandria database"}, "values": {"electron_mass_mₑ": null, "hole_mass_mₑ": null}, "ground_state": {"method": "r²SCAN+U", "program": "dft", "energy_above_hull_meV_per_atom": 153, "magnetic_order": "ferromagnetic"}, "notes_on_the_results": {"notes": ["Electrons, whose edge lies at the zone-boundary point k = (0, 0.5, 1): 3.83 mₑ in the ab plane and 3.33 along c, with a harmonic mean of 3.64. Their density-of-states mass, that of one band with both spins which would hold as many carriers as all their valleys do, is 5.42 mₑ. At the edge's own wavevector, the next band of its spin lies 0.90 eV higher. Among the states within 0.1 eV of the edge, that vertical distance falls to about 0.44 eV. The other spin's edge lies about 1.52 eV higher.", "Holes, whose edge lies at the zone-boundary point k = (0, 0, 1.5): 16.2 mₑ in the ab plane and 30.8 along c, with a harmonic mean of 19.3. Their density-of-states mass, that of one band with both spins which would hold as many carriers as all their valleys do, is 20.5 mₑ. At the edge's own wavevector, the next band of its spin lies 1.00 eV lower. Among the states within 0.1 eV of the edge, that vertical distance falls to about 0.66 eV. The other spin's edge lies about 2.56 eV lower.", "With a gap under 0.1 eV the masses are unsure, since a slight error in the levels could close it, or change a light mass greatly.", "The remaining notes are on the crystal's structure and ground state.", "The Mn ions lie on a symmetry axis and, by a rough count from the net moment, may have their d level partly filled, and no run started from a Jahn–Teller distortion that alternates from ion to ion. So r²SCAN+U could have missed a gap that needs such a distortion, or an order of the orbitals or charges."]}, "run_times": {"this_property": ["r²SCAN+U single point with band energies, 5 runs (10 atoms, 800 k-points, spin-polarised): from 64 s (bands at 78 k-points) to 93 s (bands at 268 k-points) on 16 vCPUs (Intel Xeon), summing to 7.2 min.", "BoltzTraP2, band interpolation and Boltzmann transport (10 atoms, 3 bands, 612 irreducible k-points): 8 s on 4 vCPUs (AMD EPYC).", "Together these used 1.9 vCPU-hours."]}}